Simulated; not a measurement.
{"formula": "Ca5Sn3F", "space_group": "I4/mcm", "property": "magnetic moments under pressure", "method": {"name": "r²SCAN, from cells of slightly less and more volume with the shape and atoms relaxed, at 0 K", "program": "dft", "known_error": "In our tests of r²SCAN on three strongly magnetic metals, the net moment's fall with pressure was within 12% of the measured one in two of them, but three times too small in YFe₂, and in 29 crystals whose d ln m/d ln V was 1 or more, another meta-GGA found no magnetic order in half, and typically differed by a factor of two in the rest."}, "notes": ["The values leave out spin–orbit coupling."], "caution": "The crystal's structure or ground state is in some doubt; see the notes after the results.", "structure": {"cell": {"a": 8.153, "c": 15.006}, "sites": [["Ca", "4c", 0, 0, 0], ["Ca", "16l", 0.1597, 0.6597, 0.1523], ["Sn", "4a", 0, 0, 0.25], ["Sn", "8h", 0.3734, 0.8734, 0], ["F", "4b", 0, 0.5, 0.25]], "relaxed_in": "r²SCAN", "starting_structure": "a guess, made by putting other elements into another crystal's structure, and relaxing or resizing it with learned potentials"}, "values": {"log_moment_slope_with_log_volume": 1.49, "hydrostatic_bulk_modulus_GPa": 41.6}, "ground_state": {"method": "r²SCAN", "program": "dft", "energy_above_hull_meV_per_atom": 0, "magnetic_order": "ferromagnetic", "kind_of_order_is_decided_in_this_method": false}, "notes_on_the_results": {"notes": ["With 2% less and more volume (steps of 0.02 in ln V), and the shape and atoms relaxed, in the same magnetic order, the pressure changes by +0.87 and −0.80 GPa, which is a bulk modulus of 41.6 GPa. Each 1% of volume changes a by 0.29% and c by 0.41%.", "The integral of the spin density's size, which is 0.08 μB per atom, changes by −3.04% when squeezed and by +2.93% when stretched, so d ln m/d ln V is 1.49. The net moment changes by −0.020 and +0.019 μB per formula unit.", "The remaining notes are on the crystal's structure and ground state.", "The magnetic order is undecided, since the lowest states are too close to rank with confidence. DFT often gives a metal weak moments that the real one lacks, so this one's may not be real."]}, "run_times": {"this_property": ["r²SCAN relaxation in a fixed cell, 5 runs (18 atoms, 200 k-points, spin-polarised): from 50 s (2 steps) to 2.2 min (3 steps) on 16 vCPUs (Intel Xeon), summing to 6.2 min."]}}